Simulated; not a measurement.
{"material": "amorphous W₅₂Zr₄₈", "nominal_atomic_percent": {"W": 52.0, "Zr": 48.0}, "how_its_cells_were_made": "The learned potential PET-MAD-S 1.6 cooled 6 melts of about 100 atoms (starting temperature 2500 to 2900 K) at 20 to 23 K/ps, with its pressure corrected to DFT's, to 45% of their starting temperature, and then to 300 K in a few ps. VASP, in r²SCAN at one k-point, without spin, then relaxed each glass's atoms and volume at 0 K. So fast a quench leaves more disorder than a real glass has, and the composition may really crystallise or unmix.", "cell": "Number 2 of 6. One cell's values scatter about the glass's.", "atoms_in_the_cell": {"W": 52, "Zr": 48}, "structure": {"method": "A learned potential's quench, relaxed in r²SCAN by VASP.", "cubic_cell_side_angstrom": 12.496, "positions_angstrom": {"W": [[3.31, 7.03, 11.18], [12.16, 4.27, 2.37], [7.87, 8.95, 6.46], [9.25, 9.35, 4.03], [1.93, 2.54, 11.43], [2.74, 9.14, 3.79], [0.95, 1.49, 8.78], [9.74, 4.56, 0.9], [5.93, 6.42, 6.69], [11.52, 4.63, 4.78], [10.4, 4.5, 7.11], [8.84, 7.1, 0.4], [10.16, 5.69, 11.18], [0.07, 2.96, 6.75], [8.62, 4.9, 5.14], [4.37, 11.72, 4.63], [12.03, 8.93, 3.48], [10.32, 1.45, 1.19], [3.46, 10.79, 12.19], [11.1, 11.4, 0.04], [10.13, 9.32, 1.49], [8.68, 0.8, 3.41], [3.66, 2.17, 9.71], [1.22, 8.69, 5.95], [10.02, 6.57, 2.99], [5.52, 4.82, 4.77], [0.44, 10.19, 1.35], [3.53, 10.12, 6.48], [4.85, 3.93, 11.78], [2.9, 1.25, 3.24], [9.65, 3.38, 3.12], [4.69, 2.24, 4.99], [7.51, 8.38, 2.26], [7.38, 4.82, 11.79], [7.24, 11.01, 4.11], [8.31, 6.48, 7.36], [11.71, 1.16, 11.05], [5.69, 8.7, 8.0], [6.84, 0.72, 5.57], [7.85, 9.55, 12.27], [9.69, 9.16, 8.21], [6.3, 2.31, 10.24], [2.04, 2.99, 1.64], [7.7, 7.1, 4.49], [7.64, 10.35, 9.4], [6.15, 11.04, 6.88], [7.13, 2.84, 3.95], [12.43, 8.72, 8.3], [2.87, 11.32, 2.13], [7.44, 0.57, 8.54], [8.27, 11.42, 1.6], [11.97, 0.43, 6.49]], "Zr": [[7.33, 5.26, 2.28], [2.56, 8.34, 1.06], [4.73, 0.87, 7.56], [11.92, 6.99, 0.87], [2.24, 1.21, 6.11], [6.29, 12.0, 11.67], [7.45, 2.24, 0.86], [5.29, 10.0, 1.79], [8.98, 12.31, 11.19], [5.74, 0.52, 2.61], [10.88, 11.65, 3.25], [1.54, 12.3, 11.0], [4.34, 11.3, 9.42], [11.95, 3.88, 9.48], [4.0, 1.15, 0.15], [5.5, 8.92, 4.87], [8.48, 4.4, 9.18], [1.17, 9.44, 10.98], [10.7, 6.67, 8.79], [0.58, 6.67, 10.56], [12.19, 3.76, 12.29], [12.34, 1.86, 3.95], [4.78, 3.6, 2.19], [6.73, 3.27, 7.03], [10.8, 7.31, 5.72], [10.24, 1.67, 8.51], [3.38, 6.84, 5.85], [1.21, 11.43, 4.43], [11.27, 11.43, 9.23], [2.27, 4.0, 4.37], [3.54, 3.86, 7.17], [5.24, 9.05, 10.86], [0.98, 6.62, 3.65], [2.41, 4.78, 9.66], [4.5, 6.85, 2.96], [9.62, 2.2, 5.69], [7.8, 7.44, 10.09], [2.43, 5.35, 0.62], [0.75, 5.82, 6.97], [2.87, 8.02, 8.6], [9.05, 11.73, 6.64], [0.66, 0.66, 1.26], [10.49, 8.92, 11.01], [5.38, 5.42, 9.46], [5.78, 6.9, 0.22], [9.35, 2.73, 11.19], [1.46, 11.15, 7.87], [11.37, 10.26, 6.09]]}}, "density": {"method": "The volume that VASP's r²SCAN gave after the learned potential's quench.", "known_error": "Against 31 measured amorphous metals it was 3% high on average, and its root-mean-square error in a change was 9%.", "g_per_cm3": 11.9}, "resistivity": {"method": "Calculated by the Kubo–Greenwood formula, in r²SCAN without spin, by our plane-wave PAW DFT code, at 500 eV on a shifted 3×3×3 mesh. The formula's delta function is broadened to a half-width of 0.1 eV at 1/e of its height. The conductivity is averaged over the axes. The structure is VASP's relaxed one, with no thermal motion, so the temperature enters only by the Fermi function. Spin–orbit coupling, localisation beyond the cell, and a real sample's impurities, voids and surfaces are left out.", "known_error": "It narrowly missed our bar on 93 measured amorphous metals with under 40% of Mn, Fe and Co. It was about 10% low on average, and the root-mean-square error of the logarithm was 26% (32% among films), against 53% for one constant. By a split made afterwards, the 71 that are based on transition metals give 21% against 28%, with 83% of clearly different pairs in the right order, where our bar is 85%. All ten that measure over 300 µΩ cm came out at 0.4 to 0.7 of that. Only one of the 93 held nitrogen, and none was a boride or phosphide of an early transition metal.", "cautions": ["Some of these results are doubtful; see the notes after them."], "at_300_k_microohm_cm": 150.0, "at_other_broadenings_microohm_cm": {"0.05 eV": 154.0, "0.2 eV": 144.0, "0.4 eV": 139.0}, "notes_on_the_results": {"cautions": ["In this cell, the program found no broadening at which the conductivity is level at 300 K.", "Among the checked alloys that were calculated at 100 to 200 µΩ cm, one constant did as well as this method (22%), so a small difference from another such alloy may not be real."]}}, "density_of_states": {"method": "Our sums over the same levels, in r²SCAN without spin, by our plane-wave PAW DFT code, each broadened by exp(−x²/s²) with s = 0.15 eV, and counting both spins.", "known_error": "It wasn't checked against measurements. A measured Sommerfeld coefficient is larger than the bare one, by the electrons' coupling to vibrations and spins.", "at_the_fermi_level_per_ev_and_atom": 0.87}, "run_times": ["r²SCAN ground state and Kubo–Greenwood sums in our DFT code (100 atoms): 409 s on 16 vCPUs (AMD EPYC)."]}